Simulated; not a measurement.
{"formula": "YAg2SnS4", "space_group": "I-4m2", "property": "plasma frequency and Fermi velocity", "method": {"name": "r²SCAN", "program": "The DFT code and BoltzTraP2 26.3.1", "known_error": "In our tests on 28 metals, its plasma frequencies missed the measured ones by 13% in the median and were mostly too high, most of all in the magnets Fe and FeSn, at 1.7 and 2.6 times the measured."}, "notes": ["BoltzTraP2 interpolated the bands from 195 irreducible k-points. The sums over the Fermi surface are at 300 K, without spin–orbit coupling. The plasma frequency is Drude's, unscreened. All electrons are taken to have one mean free path λ, which isn't calculated. Correlations that make electrons heavier are left out."], "values": {"plasma_frequency_eV": 3.39, "rms_fermi_velocity_1e5_m_per_s": 6.26, "resistivity_times_mean_free_path_1e-16_ohm_m2": 27.9, "lowest_plasma_frequency_eV": 1.63, "highest_plasma_frequency_eV": 3.99, "resistivity_times_mean_free_path_along_best_axis_1e-16_ohm_m2": 20.2, "resistivity_times_mean_free_path_along_worst_axis_1e-16_ohm_m2": 118}, "structure": {"cell": {"a": 5.429, "c": 11.529}, "sites": [["Ag", "2a", 0, 0, 0], ["Ag", "2c", 0, 0.5, 0.25], ["Y", "2b", 0, 0, 0.5], ["Sn", "2d", 0, 0.5, 0.75], ["S", "4e", 0, 0, 0.2599], ["S", "4f", 0, 0.5, 0.5111]], "relaxed_in": "r²SCAN", "starting_structure": "a calculated one from the Alexandria database"}, "ground_state": {"method": "r²SCAN", "program": "dft", "energy_above_hull_meV_per_atom": 50, "magnetic_order": "none"}, "notes_on_the_results": {"notes": ["The plasma frequency is 3.99 eV in the ab plane and 1.63 along c, with a root mean square of 3.39. On their own k-mesh, these sums have 0.24 states per eV and atom at the Fermi level.", "The resistivity times λ is 20.2 × 10⁻¹⁶ Ω m² in the ab plane and 118 along c, with a harmonic mean of 27.9.", "The remaining notes are on the crystal's structure and ground state.", "The crystal's relaxation began in space group Imm2 with 8 atoms in the primitive cell, and ended within 0.03 Å of the higher symmetry of space group I-4m2."]}, "run_times": {"this_property": ["r²SCAN single point with band energies (8 atoms, 245 k-points, bands at 77 k-points): 31 s on 4 vCPUs (Intel Xeon).", "r²SCAN single point with band energies, 2 runs (8 atoms, 245 k-points): 8 s (bands at 195 k-points) and 10 s (bands at 320 k-points) on 16 vCPUs (AMD EPYC).", "BoltzTraP2, band interpolation and Boltzmann transport, 2 runs (8 atoms, 3 bands): 4 s (77 irreducible k-points) and 4 s (195 irreducible k-points) on 4 vCPUs (AMD EPYC).", "Together these used 7.4 vCPU-minutes."]}}